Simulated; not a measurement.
{"formula": "AgNiInF6", "space_group": "P-31c", "property": "infrared spectrum", "method": {"name": "r²SCAN+U (U = 2.4 eV on Ni), from the harmonic vibrations at Γ and the Born charges, with those charges from Berry phases, and with the electronic permittivity in HSE06", "program": "dft", "known_error": "In our tests of r²SCAN on 200 measured infrared and Raman lines of 41 crystals, half of the frequencies were within 1.6% and nine in ten within 7%, soft ones worst, but no intensity was compared with a measurement; none of those tests was on a magnet."}, "notes": ["In our tests HSE06's electronic permittivity was 5% below the measured one in MnO, and 7 to 25% below PBEsol+U's in four oxides.", "By symmetry, the optical modes are 3A1g + 8Eg, seen in Raman spectra alone; 5A2u + 9Eu, seen in infrared spectra alone; and 4A1u + 5A2g, seen in neither.", "Only a few kinds of bond are examined in naming a mode's motion, so it may also stretch others.", "The lines are at their harmonic, transverse frequencies. Stability away from Γ wasn't calculated. Intensities are areas, averaged over directions and for a mole of the formula as it's written. A relative one has the largest as 100, and is null where symmetry forbids the line. Brackets give the direction of the field that is absorbed. Only the main shares of the kinetic energy are given.", "The remaining notes are on the crystal's structure and ground state.", "In our tests on five chlorides and bromides, the gap in r²SCAN with a U was up to 1.5 eV too narrow. We have tested no fluoride, whose gap may be several eV too narrow.", "r²SCAN+U can choose the wrong magnetic order, or give one to a crystal that really has none."], "caution": "The crystal's structure or ground state is in some doubt; see the notes after the results.", "structure": {"cell": {"a": 5.473, "c": 10.052}, "sites": [["Ag", "2b", 0, 0, 0], ["Ni", "2c", "1/3", "2/3", 0.25], ["In", "2d", "2/3", "1/3", 0.25], ["F", "12i", 0.0103, 0.3723, 0.1417]], "relaxed_in": "r²SCAN+U (U = 2.4 eV on Ni)", "starting_structure": "a calculated one from the Alexandria database"}, "values": {"infrared_active_lines": 14, "strongest_line_cm-1": 369, "its_intensity_km_per_mol": 803, "total_intensity_km_per_mol": 1681, "highest_polar_longitudinal_frequency_cm-1": 501, "lines": [{"frequency_cm-1": 46, "symmetry": "Eg", "relative_intensity": null, "raman_active": true, "kinetic_energy": "In 41%, F 39%, Ni 20%"}, {"frequency_cm-1": 64, "symmetry": "A2g", "relative_intensity": null, "raman_active": false, "kinetic_energy": "In 45%, F 42%"}, {"frequency_cm-1": 71, "symmetry": "A2u (∥ c)", "relative_intensity": 5, "raman_active": false, "kinetic_energy": "Ag 51%, F 42%"}, {"frequency_cm-1": 75, "symmetry": "Eu (⊥ c)", "relative_intensity": 0, "raman_active": false, "kinetic_energy": "Ag 93%"}, {"frequency_cm-1": 97, "symmetry": "Eu (⊥ c)", "relative_intensity": 5, "raman_active": false, "kinetic_energy": "Ag 72%"}, {"frequency_cm-1": 98, "symmetry": "A1u", "relative_intensity": null, "raman_active": false, "kinetic_energy": "Ag 98%"}, {"frequency_cm-1": 112, "symmetry": "A2g", "relative_intensity": null, "raman_active": false, "kinetic_energy": "Ni 42%, In 35%, F 23%"}, {"frequency_cm-1": 112, "symmetry": "Eu (⊥ c)", "relative_intensity": 0, "raman_active": false, "kinetic_energy": "F 92%"}, {"frequency_cm-1": 117, "symmetry": "A2u (∥ c)", "relative_intensity": 0, "raman_active": false, "kinetic_energy": "In 53%, Ni 25%"}, {"frequency_cm-1": 128, "symmetry": "Eg", "relative_intensity": null, "raman_active": true, "kinetic_energy": "F 97%"}, {"frequency_cm-1": 179, "symmetry": "A1u", "relative_intensity": null, "raman_active": false, "kinetic_energy": "F 99%"}, {"frequency_cm-1": 181, "symmetry": "A2u (∥ c)", "relative_intensity": 0, "raman_active": false, "kinetic_energy": "F 65%, Ni 20%"}, {"frequency_cm-1": 181, "symmetry": "Eu (⊥ c)", "relative_intensity": 18, "raman_active": false, "kinetic_energy": "F 83%, In 16%"}, {"frequency_cm-1": 189, "symmetry": "A2g", "relative_intensity": null, "raman_active": false, "kinetic_energy": "F 81%, Ni 16%"}, {"frequency_cm-1": 191, "symmetry": "Eg", "relative_intensity": null, "raman_active": true, "kinetic_energy": "F 81%, In 19%"}, {"frequency_cm-1": 193, "symmetry": "A1g", "relative_intensity": null, "raman_active": true, "kinetic_energy": "F 100%"}, {"frequency_cm-1": 232, "symmetry": "Eg", "relative_intensity": null, "raman_active": true, "kinetic_energy": "Ni 42%, F 37%, In 21%"}, {"frequency_cm-1": 232, "symmetry": "Eu (⊥ c)", "relative_intensity": 0, "raman_active": false, "kinetic_energy": "Ni 44%, F 30%, In 24%"}, {"frequency_cm-1": 291, "symmetry": "Eg", "relative_intensity": null, "raman_active": true, "kinetic_energy": "F 95%", "motion": "stretches Ni–F"}, {"frequency_cm-1": 302, "symmetry": "Eu (⊥ c)", "relative_intensity": 4, "raman_active": false, "kinetic_energy": "F 95%", "motion": "stretches Ni–F"}, {"frequency_cm-1": 347, "symmetry": "Eg", "relative_intensity": null, "raman_active": true, "kinetic_energy": "F 99%", "motion": "stretches In–F"}, {"frequency_cm-1": 356, "symmetry": "Eu (⊥ c)", "relative_intensity": 3, "raman_active": false, "kinetic_energy": "F 97%", "motion": "stretches In–F"}, {"frequency_cm-1": 366, "symmetry": "A2u (∥ c)", "relative_intensity": 25, "raman_active": false, "kinetic_energy": "F 67%, Ni 32%", "motion": "stretches Ni–F"}, {"frequency_cm-1": 367, "symmetry": "Eg", "relative_intensity": null, "raman_active": true, "kinetic_energy": "F 68%, Ni 30%", "motion": "stretches Ni–F"}, {"frequency_cm-1": 369, "symmetry": "Eu (⊥ c)", "relative_intensity": 100, "raman_active": false, "kinetic_energy": "F 71%, Ni 26%", "motion": "stretches Ni–F"}, {"frequency_cm-1": 384, "symmetry": "A2g", "relative_intensity": null, "raman_active": false, "kinetic_energy": "F 81%, Ni 17%", "motion": "stretches Ni–F"}, {"frequency_cm-1": 416, "symmetry": "A2u (∥ c)", "relative_intensity": 24, "raman_active": false, "kinetic_energy": "F 83%, In 16%", "motion": "stretches In–F"}, {"frequency_cm-1": 420, "symmetry": "A1u", "relative_intensity": null, "raman_active": false, "kinetic_energy": "F 99%", "motion": "stretches Ni–F"}, {"frequency_cm-1": 420, "symmetry": "A1g", "relative_intensity": null, "raman_active": true, "kinetic_energy": "F 100%", "motion": "stretches Ni–F"}, {"frequency_cm-1": 443, "symmetry": "Eg", "relative_intensity": null, "raman_active": true, "kinetic_energy": "F 84%, In 15%", "motion": "stretches In–F"}, {"frequency_cm-1": 451, "symmetry": "Eu (⊥ c)", "relative_intensity": 23, "raman_active": false, "kinetic_energy": "F 85%", "motion": "stretches In–F"}, {"frequency_cm-1": 475, "symmetry": "A1u", "relative_intensity": null, "raman_active": false, "kinetic_energy": "F 100%", "motion": "stretches In–F"}, {"frequency_cm-1": 475, "symmetry": "A1g", "relative_intensity": null, "raman_active": true, "kinetic_energy": "F 100%", "motion": "stretches In–F"}, {"frequency_cm-1": 477, "symmetry": "A2g", "relative_intensity": null, "raman_active": false, "kinetic_energy": "F 73%, In 16%", "motion": "stretches In–F"}]}, "ground_state": {"method": "r²SCAN+U", "program": "dft", "energy_above_hull_meV_per_atom": 39, "magnetic_order": "antiferromagnetic", "kind_of_order_is_decided_in_this_method": false}, "notes_on_the_results": {"notes": ["The Born charges, as means over directions and each element's atoms, are 1.38 for Ag, 2.03 for Ni, 3.08 for In and −1.08 for F. A line's dipole needn't follow from the mean Born charges, since their principal values run from −1.31 to −0.63 for F.", "The remaining notes are on the crystal's structure and ground state.", "The magnetic order is undecided, since the lowest states are too close to rank with confidence.", "The gap depends on the order: in r²SCAN+U and on the same k-points, another state, with a net moment of 2.0 μB per formula unit, has a gap that is 0.06 eV narrower."]}, "run_times": {"this_property": ["r²SCAN+U finite-difference Γ-point phonons with their ground state (18 atoms, 75 k-points, spin-polarised): 6.7 min on 16 vCPUs (Intel Xeon).", "r²SCAN+U single point with Berry-phase polarisation (18 atoms, 108 k-points, spin-polarised): 79 s on 4 vCPUs (Intel Xeon).", "r²SCAN+U single point with Berry-phase polarisation, 9 runs (18 atoms, 108 k-points, spin-polarised): 25 to 65 s each on 16 vCPUs, summing to 7.2 min.", "HSE06 single point (18 atoms, 32 k-points, spin-polarised): 1.9 min on 16 vCPUs (Intel Xeon).", "HSE06 DFPT permittivity and Born charges with their ground state (18 atoms, 32 k-points, further k-points of its own for the field's response, spin-polarised): 12 min on 32 vCPUs (Intel Xeon).", "Together these used 11 vCPU-hours."]}}